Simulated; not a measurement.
{"formula": "Sr2BiHfO6", "space_group": "P2_1/c", "property": "magnetic moments under pressure", "method": {"name": "r²SCAN, from cells of slightly less and more volume with the shape and atoms relaxed, at 0 K", "program": "dft", "known_error": "In our tests of r²SCAN on three strongly magnetic metals, the net moment's fall with pressure was within 12% of the measured one in two of them, but three times too small in YFe₂, and in 29 crystals whose d ln m/d ln V was 1 or more, another meta-GGA found no magnetic order in half, and typically differed by a factor of two in the rest."}, "notes": ["The values leave out spin–orbit coupling.", "The remaining notes are on the crystal's structure and ground state.", "Without a U, r²SCAN can turn an insulating oxide or halide with moments into a metal.", "r²SCAN can give a metal moments that are too large, or that the real one lacks, and can choose the wrong order."], "caution": "The crystal's structure or ground state is in some doubt; see the notes after the results.", "values": {"log_moment_slope_with_log_volume": null, "hydrostatic_bulk_modulus_GPa": 138}, "structure": {"cell": {"a": 5.859, "b": 5.971, "c": 10.186, "beta": 125.04}, "sites": [["Sr", "4e", 0.2598, 0.0427, 0.7496], ["Bi", "2a", 0, 0, 0], ["Hf", "2d", 0.5, 0, 0.5], ["O", "4e", 0.1698, 0.0303, 0.2596], ["O", "4e", 0.2609, 0.6982, 0.0456], ["O", "4e", 0.3534, 0.2163, 0.0494]], "relaxed_in": "r²SCAN", "starting_structure": "a calculated one from the Alexandria database"}, "ground_state": {"method": "r²SCAN", "program": "dft", "energy_above_hull_meV_per_atom": 62, "magnetic_order": "ferromagnetic", "kind_of_order_is_decided_in_this_method": false}, "notes_on_the_results": {"notes": ["With 2% less and more volume (steps of 0.02 in ln V), and the shape and atoms relaxed, in the same magnetic order, the pressure changes by +2.89 and −2.65 GPa, which is a bulk modulus of 138 GPa. Each 1% of volume changes a by 0.33%, b by 0.32% and c by 0.34%, and the angles too.", "The moments are too weak for a slope, at 0.036 μB per atom. From the squeezed cell to the stretched one, the integral of the spin density's size is 0.033, 0.036 and 0.039 μB per atom.", "The remaining notes are on the crystal's structure and ground state.", "The magnetic order is undecided, since no order with opposed spins was tried.", "By the formula's charges, its Bi has a partly filled s shell, so in the real crystal those ions may split into two valences, and have no moments. In our tests the lowest forms of BaBiO₃, SrBiO₃ and BiO₂ had two Bi sites and no moments."]}, "run_times": {"this_property": ["r²SCAN relaxation in a fixed cell, 7 runs (20 atoms, 294 k-points, spin-polarised): from 42 s (1 step) to 1.7 min (4 steps) on 16 vCPUs (AMD EPYC), summing to 9.8 min."]}}